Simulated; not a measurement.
{"material": "amorphous Nb₀.₉Sm₀.₁O₁.₇₅N₀.₄₄ on monolayer WSe₂", "family": "amorphous insulators on monolayer channels", "design": {"channel": "WSe2", "host": "Nb", "guest": "Sm", "share": 0.1, "nitrogen": 0.2}, "what": "one periodic stack of amorphous Nb₀.₉Sm₀.₁O₁.₇₅N₀.₄₄ and monolayer WSe₂, with two interfaces", "formula": "Nb34Sm4W12H8N18O68Se24", "method": "A stack is periodic, with one perfect trigonal prismatic sheet of 12 formula units between the two faces of a film of the insulator. The film was melted and quenched alone by the learned potential PET-MAD, with every mass set to 25 u, and four hydrogens on each face, which extra anions balance (two H₂O in an oxide). Restraints kept it within 21 Å, the anions apart, and each hydrogen on an anion near its face. That potential, with D3's dispersion, laid the sheet on the film and set the stack's height. Then r²SCAN+rVV10 relaxed its atoms for up to about eight steps at Γ, and r²SCAN at one other k-point lined up the sheet and the film's middle by the potentials at their atoms. The insulator's edges are medians over 5 cells of the glass alone, which PET-MAD quenched and r²SCAN relaxed. They are from PBE0 with 1/ε∞ of exact exchange, in one snapshot of PET-MAD's zero-point and 300 K vibrations. The sheet is cut from the 2H crystal, as r²SCAN+rVV10 relaxes that. Its edges are the free sheet's in HSE06, each moved as spin–orbit coupling moves r²SCAN's. The code is our DFT code, but for the crystal, the spin–orbit shifts and the glass's ε∞, which are VASP's.", "check_against_measurements": {"summary": "This method failed its check, against 20 barriers for holes by photoemission on MoS₂ and WS₂ of one or more layers. A change of insulator was 1.31 eV off (root mean square), where 0.5 was allowed and predicting no change gives 1.28. The values were 1.0 eV off, and the worst, one each of TiO₂ and ZnO, 2.5 eV. Three changes of channel on silica were 0.95 eV off, against 0.57. Six conduction edges by internal photoemission were from 0.4 eV too low to 1.4 eV too high. These figures are from before hydrogen was tethered to the anions in the melt. The channel's gap, which the barrier for electrons subtracts, is unchecked, as are the density, the permittivity and the bonds.", "properties": {}}, "known_limit": "Where our DFT code holds a lanthanide's 4f shell in the core, it uses pslibrary's PAW files with an added f projector. That projector was set by agreement with VASP, so a repeat in VASP isn't wholly independent.", "caveats": ["The barriers rest on the dipoles of the film's faces, which the potential and the assumed amount of hydrogen set, and the standard errors leave that out. The potential feels no long-range field, and nothing keeps a film unpolarised. So a stack's barriers are for the film's middle, between faces whose own can differ by 2 eV. An insulator that is grown on a sheet may meet it quite differently, and its screening of the sheet's gap isn't included.", "A stack has a gap if r²SCAN gives it over 0.3 eV at its one k-point. The others are averaged in, and the mean is unsound if they are the majority.", "The learned potential treated Sm as Y. DFT has Sm with its 4f shell in the core, so the edges leave out any 4f levels.", "By our own rule, a cell is partly crystallised if its cations' strongest Bragg peak is over half a perfect crystal's. Glassy ones have 0.15 to 0.4 of it, and some lie between.", "The hybrid's gaps of these glasses can miss those of real films by about 2 eV either way. Silica's is 9.9 eV against a measured 8.9 (Afanas'ev and Stesmans, 2000).", "The quick quench leaves defects in some films, such as molecules of water, or silicon with under four anions."], "this_stack": {"electron_barrier_ev": -1.01, "hole_barrier_ev": 3.172, "r2scan_gap_at_one_k_point_ev": 0.678}, "mean_of_all_stacks": {"electron_barrier_ev": -0.535, "hole_barrier_ev": 2.703, "percent_with_a_gap": 93.75}, "partly_crystallised": false, "strongest_bragg_peak_of_the_cations": 0.222, "closest_pair_across_without_hydrogen": {"atoms": "Se–O", "angstrom": 2.95}, "hydrogens_on_no_anion": 0, "oxygens_with_two_or_more_hydrogens": 1, "quench_ps": 15.0, "structure_from_learned_potential": {"lattice_angstrom": [[11.424, 0.0, 0.0], [-5.712, 9.894, 0.0], [0.0, 0.0, 26.713]], "sites_fractional": [["W", 0.1752, 0.6757, 0.0617], ["Se", 0.8418, 0.3422, 0.9994], ["Se", 0.8419, 0.3426, 0.124], ["W", 0.3415, 0.0091, 0.0617], ["Se", 0.0086, 0.6764, 0.9994], ["Se", 0.0088, 0.6752, 0.1243], ["W", 0.1761, 0.1762, 0.0617], ["Se", 0.8426, 0.8429, 0.0018], ["Se", 0.8427, 0.8427, 0.1251], ["W", 0.3421, 0.5094, 0.0615], ["Se", 0.0084, 0.1752, 0.9997], ["Se", 0.0105, 0.1772, 0.1243], ["W", 0.5082, 0.8421, 0.0623], ["Se", 0.1752, 0.509, 0.9993], ["Se", 0.1755, 0.5092, 0.124], ["W", 0.5092, 0.3427, 0.0611], ["Se", 0.1751, 0.009, 0.9994], ["Se", 0.1765, 0.0105, 0.1245], ["W", 0.6753, 0.6755, 0.0628], ["Se", 0.3422, 0.3426, 0.9989], ["Se", 0.3436, 0.3437, 0.1229], ["W", 0.8429, 0.0097, 0.0628], ["Se", 0.5098, 0.6761, 0.0002], ["Se", 0.5076, 0.6753, 0.1247], ["W", 0.675, 0.1762, 0.0618], ["Se", 0.3427, 0.8424, 0.9995], ["Se", 0.3412, 0.8424, 0.1241], ["W", 0.8421, 0.509, 0.0617], ["Se", 0.5086, 0.1753, 0.999], ["Se", 0.508, 0.1762, 0.1239], ["W", 0.0098, 0.8429, 0.0625], ["Se", 0.6761, 0.5105, 0.9994], ["Se", 0.6751, 0.508, 0.1242], ["W", 0.0089, 0.3427, 0.0617], ["Se", 0.676, 0.0085, 0.0004], ["Se", 0.6747, 0.0096, 0.1244], ["N", 0.5569, 0.4056, 0.3606], ["O", 0.937, 0.6212, 0.4051], ["O", 0.7932, 0.7681, 0.6063], ["O", 0.4528, 0.7203, 0.6374], ["Nb", 0.5861, 0.0371, 0.5964], ["O", 0.0788, 0.9203, 0.7781], ["O", 0.9969, 0.024, 0.5968], ["O", 0.9226, 0.6032, 0.5483], ["Nb", 0.238, 0.8822, 0.307], ["Nb", 0.9998, 0.1891, 0.8369], ["Nb", 0.204, 0.5437, 0.7808], ["O", 0.2872, 0.848, 0.7361], ["Nb", 0.738, 0.9025, 0.7573], ["Nb", 0.667, 0.3099, 0.3411], ["N", 0.6981, 0.9448, 0.6019], ["O", 0.4361, 0.8287, 0.3929], ["O", 0.9095, 0.0871, 0.5048], ["O", 0.185, 0.6997, 0.5488], ["O", 0.4932, 0.5071, 0.7635], ["O", 0.8325, 0.8426, 0.8966], ["O", 0.2291, 0.2086, 0.4427], ["O", 0.6177, 0.9537, 0.7779], ["O", 0.1106, 0.3683, 0.8113], ["O", 0.364, 0.6632, 0.7298], ["O", 0.7421, 0.3546, 0.4188], ["Nb", 0.8279, 0.8391, 0.3957], ["Sm", 0.3057, 0.3093, 0.5166], ["N", 0.8698, 0.4065, 0.3335], ["O", 0.3662, 0.9313, 0.4726], ["O", 0.3854, 0.171, 0.6332], ["O", 0.5138, 0.7204, 0.3113], ["Nb", 0.5504, 0.1768, 0.6888], ["O", 0.2409, 0.2121, 0.7723], ["N", 0.4837, 0.4314, 0.4614], ["O", 0.4092, 0.1234, 0.741], ["O", 0.328, 0.9386, 0.8328], ["Nb", 0.4291, 0.2995, 0.7637], ["O", 0.9448, 0.2952, 0.4221], ["Nb", 0.4268, 0.3635, 0.632], ["O", 0.3307, 0.0285, 0.2675], ["Nb", 0.6274, 0.6239, 0.4759], ["Nb", 0.8751, 0.0914, 0.5764], ["O", 0.6153, 0.2938, 0.2766], ["O", 0.6331, 0.7726, 0.7059], ["Nb", 0.1316, 0.3749, 0.6575], ["Nb", 0.6021, 0.3369, 0.4604], ["Nb", 0.9492, 0.8606, 0.6468], ["O", 0.5765, 0.1262, 0.3588], ["Nb", 0.1383, 0.5074, 0.5285], ["O", 0.8657, 0.1852, 0.8703], ["O", 0.4292, 0.9499, 0.564], ["O", 0.0532, 0.0773, 0.8705], ["O", 0.1544, 0.5543, 0.3742], ["O", 0.9724, 0.3584, 0.5322], ["Nb", 0.6142, 0.7396, 0.5998], ["O", 0.0413, 0.5539, 0.4699], ["O", 0.0731, 0.2108, 0.6998], ["O", 0.5526, 0.5444, 0.8781], ["Nb", 0.3539, 0.6823, 0.3483], ["N", 0.2868, 0.7478, 0.2989], ["O", 0.2856, 0.948, 0.3757], ["O", 0.5781, 0.8088, 0.8884], ["Nb", 0.3869, 0.3608, 0.3923], ["N", 0.128, 0.6398, 0.8019], ["O", 0.669, 0.2061, 0.7373], ["O", 0.7359, 0.5338, 0.4827], ["O", 0.3629, 0.606, 0.824], ["N", 0.1388, 0.0112, 0.6765], ["N", 0.2369, 0.2361, 0.2252], ["Nb", 0.5687, 0.5892, 0.3247], ["N", 0.1155, 0.8758, 0.5905], ["Sm", 0.4005, 0.2537, 0.2732], ["O", 0.9595, 0.7091, 0.6634], ["O", 0.891, 0.9244, 0.7023], ["O", 0.0243, 0.7889, 0.8544], ["O", 0.6084, 0.0647, 0.8807], ["O", 0.8385, 0.7714, 0.461], ["O", 0.5287, 0.3489, 0.6959], ["O", 0.4446, 0.1708, 0.4321], ["Sm", 0.5323, 0.0868, 0.804], ["O", 0.2442, 0.4573, 0.4953], ["Nb", 0.2343, 0.8975, 0.528], ["O", 0.5665, 0.5683, 0.6446], ["O", 0.5284, 0.4958, 0.2678], ["N", 0.2787, 0.1863, 0.3492], ["Nb", 0.1843, 0.8324, 0.794], ["N", 0.3798, 0.5035, 0.3614], ["Nb", 0.8315, 0.121, 0.4473], ["O", 0.4822, 0.406, 0.5678], ["Nb", 0.9799, 0.4751, 0.3971], ["N", 0.8155, 0.9957, 0.4], ["O", 0.2773, 0.0892, 0.5364], ["O", 0.2148, 0.7319, 0.6453], ["Nb", 0.927, 0.8936, 0.8419], ["N", 0.3222, 0.4256, 0.6747], ["N", 0.733, 0.7803, 0.8053], ["O", 0.6212, 0.7025, 0.4154], ["Nb", 0.4757, 0.0053, 0.418], ["O", 0.1193, 0.4695, 0.711], ["O", 0.9539, 0.4876, 0.627], ["Nb", 0.0453, 0.6635, 0.6078], ["O", 0.958, 0.2352, 0.6203], ["Nb", 0.4773, 0.5908, 0.7044], ["N", 0.5014, 0.9892, 0.6669], ["O", 0.5141, 0.282, 0.8165], ["O", 0.6445, 0.0682, 0.4515], ["O", 0.7658, 0.7283, 0.336], ["O", 0.0241, 0.9418, 0.3854], ["O", 0.233, 0.2606, 0.5991], ["Nb", 0.5465, 0.6648, 0.8419], ["N", 0.1004, 0.8426, 0.4787], ["Nb", 0.2086, 0.0645, 0.4004], ["N", 0.5775, 0.691, 0.533], ["Sm", 0.8035, 0.3667, 0.5686], ["O", 0.6177, 0.2791, 0.5204], ["N", 0.9233, 0.0448, 0.7873], ["Nb", 0.3691, 0.8018, 0.6807], ["O", 0.0525, 0.8033, 0.2937], ["Nb", 0.9509, 0.6663, 0.4751], ["Nb", 0.202, 0.0713, 0.607], ["O", 0.7419, 0.1493, 0.5531], ["O", 0.6482, 0.227, 0.6247], ["Nb", 0.0828, 0.0729, 0.732], ["O", 0.1835, 0.4827, 0.597], ["H", 0.2165, 0.3114, 0.218], ["H", 0.1477, 0.1479, 0.2226], ["H", 0.9614, 0.7656, 0.3059], ["H", 0.9125, 0.4266, 0.2989], ["H", 0.5827, 0.9694, 0.8858], ["H", 0.0044, 0.734, 0.8841], ["H", 0.6621, 0.8351, 0.9064], ["H", 0.7099, 0.1144, 0.8816]]}, "structure_after_r2scan": {"lattice_angstrom": [[11.424, 0.0, 0.0], [-5.712, 9.894, 0.0], [0.0, 0.0, 26.713]], "sites_fractional": [["W", 0.2274, 0.706, 0.0646], ["Se", 0.8929, 0.3722, 0.0021], ["Se", 0.8934, 0.3724, 0.1273], ["W", 0.3927, 0.0386, 0.0647], ["Se", 0.0601, 0.7065, 0.0024], ["Se", 0.0607, 0.7055, 0.1274], ["W", 0.2271, 0.2056, 0.065], ["Se", 0.8949, 0.8736, 0.0038], ["Se", 0.8939, 0.8727, 0.1282], ["W", 0.3938, 0.5392, 0.0647], ["Se", 0.0599, 0.2054, 0.0024], ["Se", 0.0602, 0.2063, 0.1272], ["W", 0.5603, 0.8726, 0.065], ["Se", 0.2272, 0.5393, 0.002], ["Se", 0.2271, 0.5393, 0.1271], ["W", 0.5608, 0.3735, 0.0645], ["Se", 0.2264, 0.0391, 0.0022], ["Se", 0.2276, 0.0402, 0.1279], ["W", 0.7274, 0.7059, 0.0654], ["Se", 0.3934, 0.3723, 0.0021], ["Se", 0.3942, 0.3727, 0.1271], ["W", 0.8932, 0.0393, 0.0654], ["Se", 0.5616, 0.7061, 0.0026], ["Se", 0.5598, 0.7054, 0.1276], ["W", 0.7267, 0.2055, 0.0648], ["Se", 0.3941, 0.8728, 0.0021], ["Se", 0.3931, 0.8722, 0.1274], ["W", 0.8932, 0.539, 0.0648], ["Se", 0.56, 0.2057, 0.0023], ["Se", 0.5593, 0.2059, 0.1272], ["W", 0.0613, 0.8733, 0.0655], ["Se", 0.7273, 0.5402, 0.0021], ["Se", 0.7274, 0.5392, 0.1275], ["W", 0.0601, 0.3728, 0.0646], ["Se", 0.7273, 0.0386, 0.0023], ["Se", 0.7262, 0.0392, 0.1277], ["N", 0.518, 0.3658, 0.3625], ["O", 0.9127, 0.5952, 0.4164], ["O", 0.7867, 0.8007, 0.6039], ["O", 0.4555, 0.744, 0.6365], ["Nb", 0.5804, 0.0735, 0.578], ["O", 0.0921, 0.9303, 0.7739], ["O", 0.9992, 0.0429, 0.5939], ["O", 0.8974, 0.6382, 0.5533], ["Nb", 0.1953, 0.8351, 0.3086], ["Nb", 0.0118, 0.199, 0.835], ["Nb", 0.2125, 0.5529, 0.7771], ["O", 0.3284, 0.8857, 0.7399], ["Nb", 0.7542, 0.9121, 0.7534], ["Nb", 0.634, 0.2743, 0.3479], ["N", 0.6861, 0.9771, 0.5901], ["O", 0.406, 0.7827, 0.3966], ["O", 0.8788, 0.046, 0.504], ["O", 0.1607, 0.6998, 0.5477], ["O", 0.509, 0.5313, 0.7581], ["O", 0.8392, 0.8398, 0.8954], ["O", 0.188, 0.1726, 0.4419], ["O", 0.628, 0.9584, 0.77], ["O", 0.1198, 0.3789, 0.8087], ["O", 0.3674, 0.6786, 0.7246], ["O", 0.6886, 0.3146, 0.4288], ["Nb", 0.7853, 0.797, 0.3984], ["Sm", 0.2389, 0.3043, 0.5137], ["N", 0.8363, 0.3766, 0.3459], ["O", 0.3227, 0.8835, 0.4714], ["O", 0.3937, 0.1947, 0.6245], ["O", 0.4747, 0.6753, 0.3165], ["Nb", 0.5587, 0.1975, 0.6785], ["O", 0.2534, 0.2252, 0.7698], ["N", 0.4341, 0.3843, 0.4619], ["O", 0.4151, 0.145, 0.7302], ["O", 0.3296, 0.9532, 0.8356], ["Nb", 0.4422, 0.3208, 0.7549], ["O", 0.8929, 0.2504, 0.4308], ["Nb", 0.4264, 0.3853, 0.6253], ["O", 0.2938, 0.9757, 0.2676], ["Nb", 0.5834, 0.5751, 0.4828], ["Nb", 0.8831, 0.1236, 0.5721], ["O", 0.5947, 0.2585, 0.2833], ["O", 0.6476, 0.7844, 0.7006], ["Nb", 0.1324, 0.3753, 0.6587], ["Nb", 0.5357, 0.2784, 0.4663], ["Nb", 0.9481, 0.8766, 0.6405], ["O", 0.5474, 0.0875, 0.3654], ["Nb", 0.1197, 0.5015, 0.5368], ["O", 0.8754, 0.1959, 0.8653], ["O", 0.4109, 0.9531, 0.5574], ["O", 0.0579, 0.0825, 0.8699], ["O", 0.1099, 0.5139, 0.3896], ["O", 0.022, 0.3059, 0.5354], ["Nb", 0.6104, 0.7722, 0.5936], ["O", 0.9639, 0.4949, 0.4903], ["O", 0.0817, 0.2197, 0.7014], ["O", 0.5583, 0.5415, 0.8705], ["Nb", 0.3161, 0.6337, 0.3525], ["N", 0.2378, 0.6941, 0.3059], ["O", 0.2457, 0.9041, 0.3762], ["O", 0.578, 0.8018, 0.8802], ["Nb", 0.3426, 0.3147, 0.3915], ["N", 0.1431, 0.6559, 0.7983], ["O", 0.6742, 0.2144, 0.7266], ["O", 0.6884, 0.4855, 0.495], ["O", 0.3702, 0.6099, 0.8176], ["N", 0.1451, 0.0208, 0.6731], ["N", 0.2126, 0.2342, 0.2335], ["Nb", 0.5385, 0.5489, 0.3282], ["N", 0.1048, 0.881, 0.5898], ["Sm", 0.3678, 0.2073, 0.2721], ["O", 0.9353, 0.7086, 0.6587], ["O", 0.9031, 0.9407, 0.699], ["O", 0.0327, 0.7956, 0.8496], ["O", 0.6131, 0.0591, 0.8727], ["O", 0.7999, 0.7331, 0.4664], ["O", 0.5409, 0.3716, 0.6869], ["O", 0.3965, 0.1183, 0.4349], ["Sm", 0.5313, 0.0869, 0.794], ["O", 0.2471, 0.5072, 0.496], ["Nb", 0.2199, 0.8998, 0.5271], ["O", 0.5589, 0.5857, 0.6355], ["O", 0.5099, 0.4655, 0.2704], ["N", 0.238, 0.135, 0.3502], ["Nb", 0.1969, 0.8463, 0.7941], ["N", 0.33, 0.4555, 0.3636], ["Nb", 0.7834, 0.0734, 0.4526], ["O", 0.4517, 0.4205, 0.558], ["Nb", 0.9375, 0.4382, 0.4103], ["N", 0.7624, 0.9462, 0.4032], ["O", 0.2621, 0.0904, 0.5344], ["O", 0.2035, 0.7447, 0.6492], ["Nb", 0.9324, 0.8988, 0.8417], ["N", 0.3283, 0.4332, 0.676], ["N", 0.7465, 0.786, 0.8007], ["O", 0.5869, 0.6424, 0.4182], ["Nb", 0.44, 0.9559, 0.4185], ["O", 0.118, 0.4775, 0.7084], ["O", 0.9693, 0.4905, 0.6016], ["Nb", 0.0365, 0.6756, 0.6085], ["O", 0.9521, 0.2423, 0.6267], ["Nb", 0.4839, 0.6138, 0.6987], ["N", 0.4913, 0.011, 0.6525], ["O", 0.534, 0.3036, 0.8045], ["O", 0.5952, 0.0168, 0.4605], ["O", 0.7299, 0.6906, 0.3375], ["O", 0.9798, 0.8987, 0.3877], ["O", 0.2239, 0.2681, 0.602], ["Nb", 0.5544, 0.6609, 0.8337], ["N", 0.0797, 0.8464, 0.477], ["Nb", 0.166, 0.0191, 0.4035], ["N", 0.5662, 0.6931, 0.5307], ["Sm", 0.783, 0.3932, 0.5491], ["O", 0.5583, 0.2156, 0.5269], ["N", 0.9344, 0.0555, 0.7843], ["Nb", 0.3723, 0.8296, 0.6766], ["O", 0.0118, 0.7643, 0.2948], ["Nb", 0.9283, 0.6726, 0.4816], ["Nb", 0.2055, 0.0871, 0.6056], ["O", 0.7617, 0.185, 0.5385], ["O", 0.6617, 0.2551, 0.6158], ["Nb", 0.0972, 0.0819, 0.7322], ["O", 0.1955, 0.4913, 0.5991], ["H", 0.206, 0.3094, 0.216], ["H", 0.1155, 0.1569, 0.2375], ["H", 0.9202, 0.7293, 0.3066], ["H", 0.8872, 0.3997, 0.3128], ["H", 0.5912, 0.9649, 0.8782], ["H", 0.0138, 0.7369, 0.878], ["H", 0.6334, 0.8089, 0.909], ["H", 0.7134, 0.1139, 0.8762]]}, "definitions": "The barrier for holes is the channel's valence edge less the insulator's, and that for electrons is the insulator's conduction edge less the channel's. By our own rule, the glass's valence edge passes over one filled level for every 20 anions, which in oxides usually puts it 0.2 to 0.7 eV under the highest, and with nitrogen can put it further. Its conduction edge passes over up to as many empty levels that are spread over fewer than ten atoms.", "run_times": ["r²SCAN and HSE06 on the channel in our DFT code, 2 runs (3 to 12 atoms): 24 to 45 s each on 16 vCPUs (AMD EPYC, Intel Xeon).", "melt, quench and vibrations of the glass with PET-MAD, 6 runs (102 atoms): 1,970 to 2,601 s each on 4 vCPUs (AMD EPYC).", "r²SCAN relaxation of the glass in our DFT code, 5 runs (102 atoms): 301 to 576 s each on 16 vCPUs (AMD EPYC).", "levels of the glass in our DFT code, once with HSE06 and twice with dielectric-dependent PBE0, 5 runs (102 atoms): 281 to 441 s each on 16 vCPUs (AMD EPYC, Intel Xeon).", "r²SCAN relaxation of the glass in our DFT code, with no result: 318 s on 16 vCPUs (AMD EPYC).", "melt and quench of the film with PET-MAD, 16 runs (132 atoms): 1,771 to 2,637 s each on 4 vCPUs (AMD EPYC).", "relaxation of the sheet on the film with PET-MAD and D3, 16 runs (168 atoms): 226 to 807 s each on 4 vCPUs (AMD EPYC, Intel Xeon).", "r²SCAN+rVV10 relaxation of the stack in our DFT code, 16 runs (168 atoms): 99 to 246 s each on 16 vCPUs (AMD EPYC, Intel Xeon)."]}